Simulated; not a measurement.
{"formula": "TlPbSbBr6", "space_group": "P-31c", "property": "effective masses", "method": {"name": "r²SCAN+rVV10 without spin–orbit coupling or phonons, as the bare bands' conductivity masses, averaged over each edge's carriers at 300 K", "program": "The DFT code and BoltzTraP2 26.3.1", "known_error": "Without spin–orbit coupling, masses in compounds of Tl, Pb, Bi, Po or At can be far off, and in our tests on two lead chalcogenides were about four times the measured ones or more."}, "notes": ["A carrier's mass is the harmonic mean over directions.", "The distance to the next band is the least at one k-point, among the states within 0.1 eV of the edge.", "Spin–orbit coupling on its heavy atoms can change the masses markedly.", "Coordinates of k are in the reciprocal axes of the conventional cell.", "The remaining notes are on the crystal's structure and ground state.", "Without spin–orbit coupling, the gap in r²SCAN+rVV10 of a halide of Tl or Pb is typically about 10% too narrow.", "With spin–orbit coupling a gap in r²SCAN+rVV10 is usually too narrow, so it needn't be nearer the real one than the gap without."], "caution": "Some of these results are doubtful; see the notes after them.", "values": {"electron_mass_mₑ": 0.6, "electron_masses_by_direction_mₑ": {"in the ab plane": 0.59, "along c": 0.64}, "electron_density_of_states_mass_mₑ": 2.5, "effective_density_of_conduction_states_at_300_K_per_cm3": 9.7e+19, "conduction_bottom_at": "near k = (0.46, −0.23, 0.38)", "distance_to_the_next_conduction_band_eV": 0.0, "hole_mass_mₑ": 0.61, "hole_masses_by_direction_mₑ": {"in the ab plane": 0.62, "along c": 0.57}, "hole_density_of_states_mass_mₑ": 0.58, "effective_density_of_valence_states_at_300_K_per_cm3": 1.1e+19, "valence_top_at": "Γ", "distance_to_the_next_valence_band_eV": 0.48}, "structure": {"cell": {"a": 7.51, "c": 13.662}, "sites": [["Tl", "2b", 0, 0, 0], ["Pb", "2c", "1/3", "2/3", 0.25], ["Sb", "2d", "2/3", "1/3", 0.25], ["Br", "12i", 0.0215, 0.3763, 0.6274]], "relaxed_in": "r²SCAN+rVV10", "starting_structure": "a calculated one from the Alexandria database"}, "ground_state": {"method": "r²SCAN+rVV10", "program": "dft", "energy_above_hull_meV_per_atom": 52, "magnetic_order": "none"}, "notes_on_the_results": {"notes": ["With spin–orbit coupling the conduction bottom is at Γ, so the electrons' masses may differ from these."]}, "run_times": {"this_property": ["r²SCAN+rVV10 single point with band energies, 6 runs (18 atoms, 18 k-points): from 7 s (bands at 17 k-points) to 44 s (bands at 320 k-points) on 16 vCPUs (AMD EPYC), summing to 2.7 min.", "r²SCAN+rVV10 single point with band energies (18 atoms, 18 k-points, bands at 1 k-point): 9 s on 4 vCPUs (AMD EPYC).", "BoltzTraP2, band interpolation and Boltzmann transport (18 atoms, 6 bands, 525 irreducible k-points): 8 s on 4 vCPUs (Intel Xeon).", "Together these used 44 vCPU-minutes."]}}